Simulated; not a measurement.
{"formula": "LuU2N2Se3", "space_group": "I4/mmm", "property": "band gap", "method": {"name": "HSE06, without phonons or spin–orbit coupling", "program": "dft", "known_error": "In our tests HSE06 left no gap in two magnets that are measured to have one of about 1 eV or more."}, "notes": ["The calculation keeps the crystal's symmetry, so it could miss a gap that needs orbitals or charges to order, or atoms to pair.", "The remaining notes are on the crystal's structure and ground state.", "A partly filled 5f shell has several states in r²SCAN, and a calculation can end in one that is up to 0.1 eV per atom above the lowest, with another gap and another ranking of the magnetic orders. In our tests, r²SCAN's volumes for metals with moments on uranium ran from 4% too small to 7% too large. In our tests against measurement, r²SCAN bound U₂N₃ too strongly, by 0.12 to 0.15 eV per atom, though it had UN's formation energy right.", "DFT can miss strong correlation in the 5f bands of uranium, so the real states at the Fermi level may be quite different.", "r²SCAN can give a metal moments that are too large, or that the real one lacks, and can choose the wrong order."], "caution": "The crystal's structure or ground state is in some doubt; see the notes after the results.", "structure": {"cell": {"a": 3.885, "c": 21.858}, "sites": [["Lu", "2a", 0, 0, 0], ["U", "4e", 0, 0, 0.3038], ["N", "4d", 0, 0.5, 0.25], ["Se", "2b", 0, 0, 0.5], ["Se", "4e", 0, 0, 0.1275]], "relaxed_in": "r²SCAN", "starting_structure": "a calculated one, made by putting other elements into a structure from the Materials Project or the Crystallography Open Database and relaxing it with the learned potential PET-OMat"}, "values": {"band_gap_eV": 0.0}, "ground_state": {"method": "r²SCAN", "program": "dft", "energy_above_hull_meV_per_atom": 0, "band_gap_eV": 0.0, "band_gap_with_spin_orbit_eV": 0.0, "magnetic_order": "antiferromagnetic", "kind_of_order_is_decided_in_this_method": false}, "notes_on_the_results": {"notes": ["The valence and conduction bands overlap, by at least 0.58 eV.", "The remaining notes are on the crystal's structure and ground state.", "The ground state's moments on uranium are the spins alone, without the orbital moments that spin–orbit coupling brings. The real moments on uranium, and their order, may be quite different, and in many such metals they vanish.", "The magnetic order is undecided, since the lowest states are too close to rank with confidence.", "A distortion to a lower symmetry strains the crystal by up to 0.2%, which is averaged out in the structure that is given.", "The ground state's bands, in r²SCAN, touch or overlap only slightly, and that functional can close a real gap.", "Spin–orbit coupling takes the ground state's density of states at the Fermi level from 0.17 to 0.28 per eV per atom."]}, "run_times": {"this_property": ["HSE06 single point with band energies, 2 runs (32 atoms, 10 k-points, bands at 8 k-points, spin-polarised): 26 min to 1.8 h each on 32 vCPUs (Intel Xeon).", "PBEsol+U single point, with its SCF unconverged, 2 runs (32 atoms, 6 k-points, spin-polarised): 5.9 to 8.8 min each on 4 vCPUs (Intel Xeon).", "PBEsol+U single point (32 atoms, 6 k-points, spin-polarised): 6.4 min on 16 vCPUs (Intel Xeon).", "PBEsol+U single point (32 atoms, 6 k-points, spin-polarised): 2.2 min on 4 vCPUs (Intel Xeon).", "PBEsol+U search for the lowest filling of the orbitals (32 atoms, 6 k-points, spin-polarised, light settings): 6.2 min on 4 vCPUs (Intel Xeon).", "Together these used 75 vCPU-hours."]}}